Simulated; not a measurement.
{"formula": "YbH2", "space_group": "Fm-3m", "property": "phonon-limited electrical resistivity", "method": {"name": "An attempt at harmonic phonons and their coupling to each spin's electrons by linear response in PBEsol, without spin–orbit coupling", "program": "dft", "known_error": "It leaves out magnons and disorder of the spins, and in our tests it gave 0.24 to 0.79 times the measured resistivities of seven magnets that are ordered at 300 K, and Fe's current a polarisation of 21%, against 77% measured in a film (arXiv:2412.20531), but no crystal in those tests has f electrons among its bands."}, "notes": ["It's in PBEsol since we don't run r²SCAN's linear response on magnets.", "The remaining notes are on the crystal's structure and ground state.", "r²SCAN binds trivalent Yb too weakly, by about 0.6 eV for each Yb atom beyond its usual error, and divalent YbCl₂ by 0.4, in our tests against measurement. It also puts Yb's filled 4f levels too high, which narrows the gap of a compound of divalent Yb or closes it."], "caution": "The crystal's structure or ground state is in some doubt; see the notes after the results.", "values": {"resistivity_300K_microohm_cm": null}, "structure": {"cell": {"a": 5.217}, "sites": [["Yb", "4a", 0, 0, 0], ["H", "8c", 0.25, 0.25, 0.25]], "relaxed_in": "r²SCAN", "starting_structure": "a calculated one from the Materials Project"}, "ground_state": {"method": "r²SCAN", "program": "dft", "energy_above_hull_meV_per_atom": 0, "magnetic_order": "antiferromagnetic", "kind_of_order_is_decided_in_this_method": false}, "notes_on_the_results": {"notes": ["No value is given. PBEsol loses its moments, so the response would be of another state than the ground state's. Either state may be the real one. PBEsol treats the f electrons of Yb as ordinary band electrons, which is wrong where they are nearly localised. Semilocal functionals put Yb's filled 4f levels too high, which makes metals of some of its compounds that are really insulators, and this may be one.", "The remaining notes are on the crystal's structure and ground state.", "The magnetic order is undecided, since the lowest states are too close to rank with confidence. DFT often gives a metal weak moments that the real one lacks, so this one's may not be real.", "Spin–orbit coupling takes the ground state's density of states at the Fermi level from 1.13 to 1.55 per eV per atom. So large a change may come from a sharp peak, and is then unreliable."]}, "run_times": {"this_property": ["PBEsol single point, 3 runs (6 atoms): from 3 s (108 k-points, spin-polarised) to 11 s (1,372 k-points) on 4 vCPUs (Intel Xeon), summing to 23 s.", "PBEsol relaxation (6 atoms, 500 k-points, 5 steps): 13 s on 4 vCPUs (Intel Xeon).", "Together these used 2.4 vCPU-minutes."]}}